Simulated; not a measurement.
{"formula": "SrIn2Sn", "space_group": "P2_1/m", "property": "optical response and colour of a metal", "method": {"name": "r²SCAN", "program": "dft", "known_error": "In our tests on 21 metals, its reflectance near 633 nm missed the measured one by 4 percentage points in the median, but by 19 to 28 in copper, TiN and AuAl₂, and in an earlier test by 38 in VN."}, "notes": ["The spectrum is that of independent particles, without local fields or spin–orbit coupling. The free electrons' damping isn't calculated, but taken as 0.1 eV. The transitions between bands are smeared by 0.1 eV, and their lifetimes, which would smooth peaks and dips, are left out.", "A reflectance is a flat surface's at normal incidence, and the colour is that of its mirror reflection in daylight. They and ε are means over polarisations. The film is free-standing and has that mean ε, and the sunlight is AM1.5G. The sphere is far smaller than the wavelength, and a value for a range is a mean over photon energy.", "The lowest plasmon is taken as the first energy at which ε₁ rises through zero with an ε₂ under 2, or under 5 if that zero is sharp. The strongest peak of energy loss can lie far higher. Over 8 eV ε₁ often grazes zero, so the plasmon can be many eV wide, and another zero could have counted. Its energy hasn't been tested against measurement.", "The remaining notes are on the crystal's structure and ground state.", "r²SCAN puts grey tin, the reference for Sn, about 0.1 eV per atom too far below white tin, the metal (against the real difference in Mehl et al., arXiv:2010.07168). So a metal's formation energy can be about 0.1 eV too high for each Sn atom, as our fit to measured intermetallics also finds, with a wide scatter. That changes its energy above the hull only where elemental Sn is a competing phase."], "structure": {"cell": {"a": 5.102, "b": 4.882, "c": 10.229, "beta": 101.76}, "sites": [["Sr", "2e", 0.1009, 0.25, 0.2076], ["In", "2e", 0.5686, 0.25, 0.9448], ["In", "2e", 0.7423, 0.25, 0.505], ["Sn", "2e", 0.3142, 0.25, 0.6666]], "relaxed_in": "r²SCAN", "starting_structure": "a calculated one from the Alexandria database"}, "values": {"unscreened_plasma_energy_of_free_electrons_eV": 2.75, "least_unscreened_plasma_energy_over_polarisations_eV": 1.82, "polarisation_of_plasmon_and_onset": "in the direction in which the crystal conducts best", "lowest_plasmon_eV": 11.14, "interband_onset_eV": null, "reflectance_percent": {"450 nm": 57, "550 nm": 58, "633 nm": 58, "650 nm": 58}, "permittivity_at_633_nm": {"ε1": 0.87, "ε2": 27}, "interband_ε2": {"0.5 eV": 60, "0.75 eV": 34, "1 eV": 26, "1.25 eV": 26, "1.5 eV": 26, "2 eV": 26, "3 eV": 16, "5 eV": 4.2}, "colour_CIELAB": {"L*": 81, "a*": -1, "b*": 1, "C*": 2}, "sunlight_absorbed_by_an_opaque_piece_percent": 42, "daylight_through_a_10_nm_film_percent": 18, "width_of_hyperbolic_range_eV": 0.0, "absorption_of_a_small_sphere_in_water_um2_per_um3": {"400 to 700 nm": 13, "700 to 1350 nm": 4.6}, "mean_interband_ε2_from_800_to_2500_nm": 31}, "ground_state": {"method": "r²SCAN", "program": "dft", "energy_above_hull_meV_per_atom": 71, "magnetic_order": "none"}, "notes_on_the_results": {"notes": ["The free electrons' plasma energy is 2.75 eV (3.3 along b, 2.9 nearly perpendicular to the bc plane and 1.8 at 3° from c). The plasmon is given for light polarised in the direction in which the crystal conducts best. That polarisation's ε₁ first rises through zero at 1.00 eV, but with an ε₂ of 17 that is too damped to count as a plasmon. The lowest zero that is sharp, or has little loss, is the plasmon at 11.14 eV.", "For light polarised in the direction in which the crystal conducts best, the ε₂ of the transitions between bands is already over 1 at 0.3 eV, the lowest energy that is looked at, so no onset is given. A clear window, in which it stays under 1 just above the plasmon, is looked for only where the plasmon lies under 5 eV.", "At 633 nm, by axis, ε is −1.5 + 32i along b, −1.4 + 20i at 5° from a and 5.6 + 29i nearly perpendicular to the ab plane. Depending on the polarisation, the reflectance runs from 54 to 62%, a contrast of 7 points by the unrounded values.", "The absorption of a small sphere of it in water has no strong, clear peak between 0.5 and 5 eV, but rises to 105 μm² per μm³ by 5 eV. The sphere's plasmon needs ε₁ near −3.5 and a small ε₂.", "From 0.3 eV, the lowest energy that is looked at, to 2.31 eV, ε₁ is negative for one polarisation and positive for another, and that is the widest of several such stretches. But to count as hyperbolic it has to be larger in size than ε₂ in both, and no such range is 0.05 eV wide. Within that stretch it comes nearest at 0.64 eV, where ε is −28 + 41i along b and 24 + 29i perpendicular to the ab plane."]}, "run_times": {"this_property": ["r²SCAN single point with independent-particle optics (8 atoms, 252 k-points, 126-point k-mesh for the optics, 130 bands, k·p interpolation between the k-points): 75 s on 4 vCPUs (AMD EPYC)."]}}